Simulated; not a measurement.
{"formula": "SrY3Al8", "space_group": "P3m1", "property": "orbital make-up of the electronic states", "method": {"name": "r²SCAN, with Löwdin's projections of the states", "program": "our DFT code", "known_error": "In our tests on 61 crystals, our DFT code and VASP agreed within 0.05 eV on a centre and 1 point on a share nine times in ten, but another choice of orbitals often changes a share by 10 to 60% of itself, and typically moves a centre by 0.1 eV, or by 0.3 for an early metal's d and 0.7 for a metal's p."}, "notes": ["Our DFT code projects the states on free atoms' orbitals, made orthogonal by Löwdin's method, and our own script averages over energy, so counts and shares are approximate.", "A shell's centre is the mean energy of the middle 80% of its filled states, over all its element's atoms, and its marks are the means around their 10% and 90% points. Its count includes its share of the bonds, so a formally empty shell has one too.", "Energies are from the Fermi level, and states are counted down to −17 eV. A shell may have gaps between its marks, so its centre is a mean and needn't be a level. Weight in a distant band can pull a mark far out, and the centre too.", "Densities of states are of both spins, and are converged to about 5%, except beside narrow peaks and in dips. Those at the Fermi level are averaged over about 0.1 eV, so beside a steep edge they take in its tail.", "The rest of the states lies in shells that aren't named, such as most elements' outer s, or in no orbital, as between the atoms. Most metals' empty p shells aren't projected on, so their neighbours' counts and shares take in part of that weight.", "The empty d shell of Sr is projected on for the shares, and not for the counts.", "The d shells of Sr and Y are wide enough to take in part of the neighbours' states, so their weight in the filled states and at the Fermi level can be too high."], "values": {"filled_shells": {"Y 4d": {"electrons_per_atom": 2.2, "centre_eV": -1.79, "lower_mark_eV": -5.3, "upper_mark_eV": -0.2}, "Al 3p": {"electrons_per_atom": 2.3, "centre_eV": -2.92, "lower_mark_eV": -6.8, "upper_mark_eV": -0.6}}, "states_at_the_fermi_level_per_eV_per_atom": 0.59, "mean_states_per_eV_per_atom_in_ranges_from_the_fermi_level": {"−1.5 to 0 eV": 0.54, "−0.3 to 0 eV": 0.58, "0 to 0.3 eV": 0.5, "0 to 1.5 eV": 0.43}, "shares_at_the_fermi_level_percent": {"Y 4d": 44, "Al 3p": 37, "Sr 4d": 8, "the rest": 11}, "states_at_the_fermi_level_per_eV_per_atom_of_its_element": {"Sr 4d": 0.58, "Y 4d": 1.04, "Al 3p": 0.32}}, "structure": {"cell": {"a": 5.594, "c": 9.286}, "sites": [["Sr", "1a", 0, 0, 0], ["Y", "1a", 0, 0, 0.3679], ["Y", "1b", "1/3", "2/3", 0.501], ["Y", "1b", "1/3", "2/3", 0.8665], ["Al", "1c", "2/3", "1/3", 0.4356], ["Al", "1c", "2/3", "1/3", 0.9333], ["Al", "3d", 0.4964, 0.5036, 0.1919], ["Al", "3d", 0.8361, 0.1639, 0.678]], "relaxed_in": "r²SCAN", "starting_structure": "a calculated one from the Alexandria database"}, "ground_state": {"method": "r²SCAN", "program": "our DFT code", "energy_above_hull_meV_per_atom": 48, "magnetic_order": "none"}, "notes_on_the_results": {"notes": ["Within 1.5 eV of the Fermi level the density of states, per eV and atom and averaged over about 0.1 eV, is highest (0.74) at the upper end of that range. Within 1.5 eV of the Fermi level it is lowest (0.29) at +1.00 eV."]}, "run_times": {"this_property": ["Our DFT code, r²SCAN single point with density of states, 2 runs (12 atoms, 256 k-points, 1,372-point k-mesh for the density of states): 16 to 17 s each on 16 vCPUs (AMD EPYC).", "Of these, the runs added for the analysis of the shells (methods run: r²SCAN) used 4.3 vCPU-minutes.", "Of these, the runs added for the analysis of the Fermi level (methods run: r²SCAN) used 4.5 vCPU-minutes.", "A calculation may also rest on runs that weren't added for it."]}}